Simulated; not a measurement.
{"formula": "WSi2", "space_group": "P6_222", "property": "refractive index and optical absorption", "method": {"name": "r²SCAN by independent particles, moved to HSE06's gap, without excitons, local fields, phonons or spin–orbit coupling", "program": "dft", "known_error": "In our tests on 54 crystals with direct gaps over 1.2 eV, it missed the refractive index measured below the gap by 3% on average, while Abbe numbers were about a quarter too high, and absorption near the edge was often only half the measured."}, "notes": ["If p, d or f levels of W form a band edge, spin–orbit coupling mixes them, which can brighten a weak or forbidden transition, though not one that parity forbids.", "The remaining notes are on the crystal's structure and ground state.", "A real form can lie above another if it is made at high pressure or temperature. DFT can also misrank two forms, as r²SCAN puts rutile above anatase, and hcp Co above bcc.", "In an intermetallic compound, boride, carbide or silicide of a transition metal, the gap in r²SCAN can be too wide as well as too narrow."], "caution": "Some of these results are doubtful; see the notes after them.", "structure": {"cell": {"a": 4.579, "c": 6.609}, "sites": [["W", "3c", 0.5, 0, 0], ["Si", "6i", 0.1636, 0.3272, 0]], "relaxed_in": "r²SCAN", "starting_structure": "a calculated one from the Materials Project"}, "values": {"refractive_index_at_long_wavelengths": 4.89, "electronic_permittivity": 23.9, "refractive_index_at_589_nm": 5.88, "refractive_index_at_589_nm_by_polarisation": {"across c": 6.15, "along c": 5.31}, "birefringence_at_long_wavelengths": 0.067, "birefringence_at_589_nm": 0.834, "abbe_number": null, "onset_of_direct_absorption_at_1_per_μm_eV": 1.23, "onset_above_band_gap_eV": 0.79, "onset_of_direct_absorption_at_10_per_μm_eV": 1.51, "direct_absorption_at_589_nm_per_μm": 33, "efficiency_of_an_ideal_solar_cell_0.5_μm_thick_by_direct_absorption_percent": 6.2}, "measured": ["Measured on WSi2 (C11b, I4/mmm): refractive index 1.073 (single crystal, at 193.7 nm, along c, reflectivity and ellipsometry).", "Measured on WSi2 (C11b, I4/mmm): refractive index 1.159 (single crystal, at 193.7 nm, in the basal plane, reflectivity and ellipsometry).", "Measured on WSi2 (C11b, I4/mmm): refractive index 3.793 (single crystal, at 400 nm, in the basal plane, reflectivity and ellipsometry).", "Measured on WSi2 (C11b, I4/mmm): refractive index 3.369 (single crystal, at 400 nm, along c, reflectivity and ellipsometry)."], "ground_state": {"method": "r²SCAN", "program": "dft", "energy_above_hull_meV_per_atom": 72, "magnetic_order": "none"}, "notes_on_the_results": {"notes": ["Every transition is moved up by 0.32 eV, which makes the least direct gap 1.14 eV, as in HSE06. The band gap in HSE06 is 0.43 eV, and without phonons nothing is absorbed between the two.", "The transition across r²SCAN's least direct gap, at M, is weak: its Kane energy 2|p|²/m is 0.25 eV, as a mean over polarisations (0.38 across c and 0.00 along c). The first transition at that point whose mean Kane energy is 1 eV or more lies 0.96 eV higher.", "The polarisations' onsets lie close together: their spread, from where one reaches 1 per μm to where all do, is 0.04 eV.", "Up to 8 eV, the mean ε₂, smoothed, has peaks of 30 at 2.6 eV and 27 at 5.3 eV.", "Light of 589 nm lies above the direct gap, so the index there is the real part of a complex one, which we haven't tested and which can change fast with the wavelength. The mean index doesn't rise from 656 nm to 486, where it is 5.95 and 5.63, so it has no Abbe number.", "Sunlight (AM1.5G) offers 66.8 mA/cm² above the band gap of 0.43 eV, of which a film 500 nm thick on a mirror, with no reflection at its front, absorbs 39.6. With only the radiative loss of a perfect absorber with that gap, a film's efficiency would be 6.2%. That counts only direct absorption. With so indirect a gap a real film also absorbs with a phonon's help, as silicon does, and could be far more efficient.", "The onsets share the error of HSE06's gap. In our tests on 27 semiconductors to which it gave under 1 eV, HSE06 missed the measured gap by 0.2 eV on average.", "The remaining notes are on the crystal's structure and ground state.", "The crystal lies 72 meV per atom above another structure of this formula, a measured one (COD 1532195) in space group I4/mmm."]}, "run_times": {"this_property": ["HSE06 single point with band energies (9 atoms, 144 k-points, bands at 3 k-points): 52 s on 16 vCPUs (AMD EPYC).", "r²SCAN single point with independent-particle optics, 2 runs (9 atoms, 384 k-points): 17 s (1 k-point for the optics, 28 empty bands) and 4.7 min (42 empty bands) on 4 vCPUs.", "Together these used 34 vCPU-minutes."]}}